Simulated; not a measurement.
{"formula": "Y4Al2S", "space_group": "C2/m", "property": "altermagnetism and spin splitting", "method": {"name": "r²SCAN", "program": "dft", "known_error": "Its classing of a given order agreed with a second analysis for all 137 antiferromagnets in our tests, so it is as sure as the calculated order and structure."}, "caution": "The crystal's structure or ground state is in some doubt; see the notes after the results.", "structure": {"cell": {"a": 12.761, "b": 3.927, "c": 8.752, "beta": 125.4}, "sites": [["Y", "4i", 0.0967, 0, 0.3737], ["Y", "4i", 0.331, 0, 0.9221], ["Al", "4i", 0.3874, 0, 0.3302], ["S", "2a", 0, 0, 0]], "relaxed_in": "r²SCAN", "starting_structure": "a calculated one from the Alexandria database"}, "values": {"is_altermagnet": false, "largest_spin_moment_within_a_sphere_μB": 0.11}, "ground_state": {"method": "r²SCAN", "program": "dft", "energy_above_hull_meV_per_atom": 24, "magnetic_order": "antiferromagnetic"}, "notes_on_the_results": {"notes": ["In the calculated order, spins are parallel out to 3.64 Å, and opposed in all of the Y2–Y2 pairs at 3.69 Å and in none of the Y1–Y1 pairs at 3.75 Å. An element's sites are numbered as they come in the structure. The real crystal's pattern can be another.", "It isn't an altermagnet, since a translation takes one spin's atoms to the other's, which makes the two spins' bands the same at every k-point. None of the orders that were searched is one.", "The remaining notes are on the crystal's structure and ground state.", "Only some starts reach its moments, and DFT often gives such a metal moments that the real one lacks, so this one's may not be real."]}}